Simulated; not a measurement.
{"formula": "Li3PaSn2Te6", "space_group": "C2/m", "property": "spin–orbit splittings at the band edges", "method": {"name": "r²SCAN with spin–orbit coupling", "program": "dft", "known_error": "In our tests on 11 semiconductors with no atom heavier than tellurium, r²SCAN's split-off energies were typically 5% under the measured ones (in Carrier and Wei, arXiv:cond-mat/0403409), while its gaps are usually too narrow, and its spin splittings have had only one test against measurement (Sakano et al., arXiv:1205.3005)."}, "notes": ["The bands, and so the gap, were made self-consistent with spin–orbit coupling, with no atom moved.", "The crystal has an inversion, which with time reversal keeps every level twofold, so no band's spins are split.", "Coordinates of k are in the reciprocal axes of the conventional cell.", "The remaining notes are on the crystal's structure and ground state.", "Few compounds of Pa have been made, so a missing competing phase is likelier than usual.", "Without spin–orbit coupling, a narrow gap in r²SCAN+rVV10 of a compound of Sb, Te, Hg or Tl can be too wide as well as too narrow.", "With spin–orbit coupling a gap in r²SCAN+rVV10 is usually too narrow, so it needn't be nearer the real one than the gap without."], "values": {"r²SCAN_gap_without_the_coupling_eV": 0.63, "r²SCAN_gap_with_the_coupling_eV": 0.47, "valence_top_at": "zone-boundary point k = (0, 1, 0)", "conduction_bottom_at": "near k = (0.67, 0, −0.08)", "valence_spin_splitting_meV": 0, "valence_spin_splitting_coefficient_α_eV_Å": 0, "conduction_spin_splitting_meV": 0, "conduction_spin_splitting_coefficient_α_eV_Å": 0}, "structure": {"cell": {"a": 7.675, "b": 13.314, "c": 7.292, "beta": 110.57}, "sites": [["Li", "2a", 0, 0, 0], ["Li", "4g", 0, 0.3303, 0], ["Pa", "2d", 0, 0.5, 0.5], ["Sn", "4h", 0, 0.1663, 0.5], ["Te", "4i", 0.2635, 0, 0.7523], ["Te", "8j", 0.2456, 0.34, 0.7569]], "relaxed_in": "r²SCAN+rVV10", "starting_structure": "a calculated one from the Alexandria database"}, "ground_state": {"method": "r²SCAN+rVV10", "program": "dft", "energy_above_hull_meV_per_atom": 15, "magnetic_order": "none"}, "notes_on_the_results": {"notes": ["Without the coupling, neither edge is a threefold level that lies clear of the other bands, so no split-off energy is given."]}, "run_times": {"this_property": ["r²SCAN single point, 2 runs (12 atoms): 10 s (30 k-points) and 18 s (5×5×5 k-mesh) on 4 vCPUs (Intel Xeon).", "r²SCAN single point with band energies (12 atoms, 80 k-points, bands at 106 k-points): 25 s on 16 vCPUs (Intel Xeon).", "r²SCAN single point with band energies (12 atoms, 80 k-points, bands at 17 k-points): 30 s on 4 vCPUs (Intel Xeon).", "r²SCAN+SOC single point with band energies (12 atoms, 40 k-points, with a search for the band edges over many further k-points): 33 s on 16 vCPUs (AMD EPYC).", "Together these used 19 vCPU-minutes."]}}